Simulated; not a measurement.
{"formula": "Ti3BBi", "space_group": "P6_3/mmc", "property": "orbital make-up of the electronic states", "method": {"name": "r²SCAN, with Löwdin's projections of the states", "program": "our DFT code", "known_error": "In our tests on 61 crystals, our DFT code and VASP agreed within 0.05 eV on a centre and 1 point on a share nine times in ten, but another choice of orbitals often changes a share by 10 to 60% of itself, and typically moves a centre by 0.1 eV, or by 0.3 for an early metal's d and 0.7 for a metal's p."}, "notes": ["Our DFT code projects the states on free atoms' orbitals, made orthogonal by Löwdin's method, and our own script averages over energy, so counts and shares are approximate.", "A shell's centre is the mean energy of the middle 80% of its filled states, over all its element's atoms, and its marks are the means around their 10% and 90% points. Its count includes its share of the bonds, so a formally empty shell has one too.", "Energies are from the Fermi level, and states are counted down to −17 eV. A shell may have gaps between its marks, so its centre is a mean and needn't be a level. Weight in a distant band can pull a mark far out, and the centre too.", "Densities of states are of both spins, and are converged to about 5%, except beside narrow peaks and in dips. Those at the Fermi level are averaged over about 0.1 eV, so beside a steep edge they take in its tail.", "The rest of the states lies in shells that aren't named, such as most elements' outer s, or in no orbital, as between the atoms. Most metals' empty p shells aren't projected on, so their neighbours' counts and shares take in part of that weight.", "These states are calculated without spin–orbit coupling, which would split Bi 6p."], "structure": {"cell": {"a": 6.088, "c": 5.049}, "sites": [["Ti", "6h", 0.8326, 0.6652, 0.25], ["B", "2a", 0, 0, 0], ["Bi", "2c", "1/3", "2/3", 0.25]], "relaxed_in": "r²SCAN", "starting_structure": "a calculated one from the Alexandria database"}, "values": {"filled_shells": {"Ti 3d": {"electrons_per_atom": 3.0, "centre_eV": -1.97, "lower_mark_eV": -5.1, "upper_mark_eV": -0.4}, "B 2p": {"electrons_per_atom": 2.5, "centre_eV": -3.11, "lower_mark_eV": -5.9, "upper_mark_eV": -1.9}, "Bi 6s": {"electrons_per_atom": 1.6, "centre_eV": -12.21, "lower_mark_eV": -12.7, "upper_mark_eV": -10.3}, "Bi 6p": {"electrons_per_atom": 3.8, "centre_eV": -3.99, "lower_mark_eV": -5.5, "upper_mark_eV": -2.5}}, "states_at_the_fermi_level_per_eV_per_atom": 0.41, "mean_states_per_eV_per_atom_in_ranges_from_the_fermi_level": {"−1.5 to 0 eV": 0.63, "−0.3 to 0 eV": 0.48, "0 to 0.3 eV": 0.74, "0 to 1.5 eV": 1.09}, "shares_at_the_fermi_level_percent": {"Ti 3d": 82, "B 2p": 3, "Bi 6p": 3, "the rest": 11}, "states_at_the_fermi_level_per_eV_per_atom_of_its_element": {"Ti 3d": 0.56, "B 2p": 0.064, "Bi 6s": 0.009, "Bi 6p": 0.06}}, "ground_state": {"method": "r²SCAN", "program": "our DFT code", "energy_above_hull_meV_per_atom": 103, "magnetic_order": "none"}, "notes_on_the_results": {"notes": ["Within 1.5 eV of the Fermi level the density of states, per eV and atom and averaged over about 0.1 eV, is highest (1.58) at the upper end of that range. Within 1.5 eV of the Fermi level it is lowest (0.13) at the lower end of that range."]}, "run_times": {"this_property": ["Our DFT code, r²SCAN single point with density of states (10 atoms, 7×7×7 k-mesh, 13×13×13 k-mesh for the density of states): 6 s on 16 vCPUs (AMD EPYC)."]}}